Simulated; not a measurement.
{"formula": "Sc3Mn2RhGe3", "space_group": "Amm2", "property": "Bader charges", "method": {"name": "r²SCAN, with Bader's analysis of the density", "program": "our DFT code", "known_error": "In our tests on over 100 crystals, our DFT code's and VASP's mean charges of an element differed by 0.01 e in the median, and by about 0.3 e at most, in perchlorates, where our DFT code's match a calculation with all the electrons."}, "notes": ["Sites are numbered by element in the order of the structure's list, and are given only where an element's atoms differ by 0.05 e or more.", "A Bader charge is not an oxidation state: in a salt it's usually smaller, and in an alloy it also counts how the atoms share the space.", "Our own script averages the atoms' charges, and gives any maximum of the density on a bond between two like atoms of a non-metal or metalloid to those atoms.", "Electrons between the atoms, as in an electride, count as an atom's unless the density has a maximum there.", "The remaining notes are on the crystal's structure and ground state.", "r²SCAN can give a metal moments that are too large, or that the real one lacks, and can choose the wrong order."], "caution": "The crystal's structure or ground state is in some doubt; see the notes after the results.", "structure": {"cell": {"a": 4.009, "b": 11.615, "c": 6.6}, "sites": [["Sc", "2a", 0, 0, 0], ["Sc", "4d", 0, 0.207, 0.3466], ["Mn", "4e", 0.5, 0.1186, 0.6743], ["Rh", "2b", 0.5, 0, 0.313], ["Ge", "2a", 0, 0, 0.5582], ["Ge", "4e", 0.5, 0.1672, 0.0572]], "relaxed_in": "r²SCAN", "starting_structure": "a calculated one from the Open Quantum Materials Database"}, "values": {"mean_charges_e": {"Sc": 1.55, "Mn": 0.3, "Rh": -1.08, "Ge": -1.39}, "charges_of_unlike_sites_e": {"Ge1": -1.08, "Ge2": -1.55}, "mean_basin_volumes_Å3": {"Sc": 11.3, "Mn": 14.8, "Rh": 20.8, "Ge": 23.1}}, "ground_state": {"method": "r²SCAN", "program": "our DFT code", "energy_above_hull_meV_per_atom": 0, "magnetic_order": "antiferromagnetic"}, "notes_on_the_results": {"notes": ["The remaining notes are on the crystal's structure and ground state.", "In its magnetic order, a distortion shifts atoms by up to 0.03 Å, which is averaged out in the structure that is given."]}, "run_times": {"this_property": ["Our DFT code, r²SCAN single point with Bader charges (36 atoms, 162 k-points, spin-polarised): 3.5 min on 16 vCPUs (AMD EPYC)."]}}